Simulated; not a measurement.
{"material": "amorphous SiO₂/largely crystalline HfO₂ with an oxide layer of 50% Sn and 50% W, at 10.9×10¹⁴ cations/cm²", "family": "thinner and thicker dipole layers between amorphous silica and largely crystalline hafnia", "design": {"dopant": "W", "codopant": "Sn", "share": 50, "cations": 12}, "added_cations_1e14_per_cm2": {"Sn": 5.44, "W": 5.44}, "method": "Learned potentials made this structure. NEP89 quenched the two films, and PET-MAD relaxed them, and then, with every mass set to 25 u, melted the middle of the stack at 5000 K, held it at 3200 K for 4.5 ps, cooled it to 1400 K in 9 ps and then to 100 K, and relaxed it. r²SCAN at 500 eV (PAW, Γ point, dipole correction) then relaxed it for up to 12 steps, towards 0.12 eV/Å. Atoms tagged 0 stayed where the potentials put them, and those tagged 2 moved as one body. The undoped stacks' and crystalline oxides' values were calculated beforehand in the DFT code, with the same PAW files. A threshold shift is the vacuum step of a blank, which is the same stack with a layer of HfO₂, less this stack's. The blank's layer has as many cations as this one. What HSE06 adds to the blank is taken from a blank with eight. No cell was tested for whether bonds still join the silica to the hafnia.", "check_against_measurements": "At this dose the method failed its check. With La, Al and Y, mean shifts from the blank were 0.37 V off, where predicting no shift gives 0.29, though the three came out in the measured order. From the stack with no layer, which wasn't the check's zero, they were 0.20 V off. The measured values were interpolated or scaled from other doses, and the other elements and quantities are unchecked at this one. No measured shift was compared for Sn. No measured shift was compared for W.", "limits": "There is no silicon channel, gate metal or fixed charge, and the layer was put at the interface by hand. The potentials have no explicit long-range electrostatics. PET-MAD's energies favour large dipoles more than r²SCAN's do, so it probably exaggerates differences between layers. The slab's free faces can set its gap. The melt's height is fixed by an assumed volume for each oxide, which the added thickness mostly repeats.", "note": "This is one small glass. Its step scatters from glass to glass by 0.6 to 1.2 V, depending on the layer, so only the mean of many is a prediction. A state's shares are as the DFT code divides it among the atoms, and another division would give other shares.", "zero_of_the_shifts": "The blank only adds HfO₂ to HfO₂, which should shift nothing, yet its vacuum step lies 0.41 ± 0.05 V from that of the stack with no layer, for an unknown cause. So the zero of these shifts is unsure by about that much, and those from the blank were mostly more negative than the measured ones.", "threshold_shift_of_all_cells_V": {"mean": -0.424, "standard_error": 0.084, "cells": 115, "mean_from_the_stack_with_no_layer": -0.031}, "r2SCAN": {"vacuum_step_hafnia_less_silica_eV": -0.967, "slab_gap_eV": 2.451, "highest_filled_state_shares": {"O": 0.96, "Si": 0.0, "Hf": 0.04, "W": 0.0, "Sn": 0.0}, "lowest_empty_state_shares": {"O": 0.45, "Si": 0.01, "Hf": 0.01, "W": 0.37, "Sn": 0.15}, "threshold_shift_V": -0.145, "largest_force_left_eV_per_angstrom": 0.97, "dopants": {"Sn": {"effective_coordination_number": 5.28, "oxygen_bond_angstrom": 2.05, "share_of_its_oxygens_on_Si": 0.23, "share_of_its_oxygens_on_Hf": 0.54}, "W": {"effective_coordination_number": 4.43, "oxygen_bond_angstrom": 1.831, "share_of_its_oxygens_on_Si": 0.04, "share_of_its_oxygens_on_Hf": 0.68}}, "Si_O_Si_bridges": 44, "oxygens_on_one_Si": 8, "O_O_bonds": 0}, "structure_from_the_learned_potentials": {"cell_angstrom": [10.5, 10.5, 32.0], "elements": "O O O Si O Si Si Si O O O O O O Si O Si Si O O O O O O Si O Si O O Si Si Si O Si O O O Si Si O O O O O O O O Si O O O Si O Si O O O O O O Si O Si O Si O Si O Si O Si O O O O O O O Hf O O O O O O Hf Hf Hf O Hf O Hf O O Hf O O O O O O O O O O Hf O O Hf O O O O Hf O Hf Hf O O O O Hf O Hf O O Hf O O O Hf Hf O O Hf Hf Hf Hf O Hf Hf O O Hf O W O Sn Sn O O O O Sn W O O O O O Sn O W Sn O O O O O O O O O W O Sn W O O O O O W O O O", "tags": "101000111111111001111000110001010101111100111011101011100000001001110000112112112122122211111222121211211222112211112222212112211111212222212221111111111111111111111111111111111111111111", "positions_angstrom": [[5.635, 6.99, 11.91], [4.009, 0.845, 5.866], [1.284, 1.534, 12.09], [4.506, 9.771, 5.981], [3.148, 3.468, 6.334], [2.521, 4.906, 6.93], [3.456, 4.901, 9.854], [9.095, 2.991, 9.38], [6.878, 2.378, 12.834], [7.669, 4.968, 12.642], [6.541, 7.075, 20.552], [10.19, 9.255, 12.543], [2.257, 5.764, 10.514], [8.661, 7.209, 12.809], [8.333, 0.105, 15.53], [4.399, 2.02, 8.226], [7.486, 9.611, 6.173], [4.183, 2.057, 9.847], [3.379, 0.794, 13.277], [3.364, 0.805, 10.511], [7.47, 9.365, 12.159], [7.993, 0.663, 6.031], [10.472, 0.589, 6.416], [8.596, 8.468, 5.758], [7.547, 9.894, 10.642], [7.576, 6.333, 10.392], [9.773, 7.464, 6.314], [3.448, 8.718, 5.27], [9.188, 4.302, 8.444], [2.518, 0.535, 11.848], [3.411, 1.947, 6.929], [8.509, 6.024, 11.692], [0.634, 7.739, 5.425], [0.341, 2.854, 11.861], [2.069, 1.305, 7.587], [2.173, 9.468, 11.921], [1.242, 7.005, 12.518], [8.704, 8.806, 13.029], [1.066, 5.647, 11.613], [7.855, 3.35, 10.366], [2.666, 6.396, 6.222], [0.243, 10.16, 8.811], [8.677, 9.017, 9.876], [3.264, 3.341, 10.219], [9.585, 2.844, 12.802], [9.349, 5.873, 6.241], [6.08, 9.755, 9.943], [0.921, 8.458, 11.854], [0.567, 8.09, 10.316], [8.902, 1.745, 8.31], [5.584, 2.127, 10.594], [9.834, 4.478, 6.955], [4.998, 5.256, 10.207], [7.055, 2.234, 11.245], [10.441, 2.806, 10.272], [1.863, 9.152, 7.11], [10.144, 7.732, 7.891], [6.03, 9.548, 5.4], [9.42, 3.087, 6.15], [0.948, 4.583, 7.104], [9.185, 1.55, 6.709], [3.348, 5.159, 8.287], [5.952, 6.565, 10.346], [7.209, 9.273, 7.735], [2.166, 7.961, 5.996], [7.931, 0.934, 10.78], [10.109, 8.725, 9.187], [9.185, 4.435, 15.35], [1.078, 0.036, 7.472], [4.611, 9.432, 7.579], [5.838, 8.989, 8.533], [5.655, 7.423, 8.922], [8.357, 1.078, 19.7], [0.072, 9.724, 21.133], [1.663, 4.339, 26.678], [8.177, 9.672, 21.362], [9.113, 6.427, 17.689], [4.102, 0.83, 26.728], [7.364, 6.993, 18.699], [6.067, 4.293, 22.995], [1.698, 2.593, 24.721], [0.365, 6.606, 20.602], [1.662, 0.839, 26.674], [6.914, 7.834, 26.678], [5.753, 6.261, 17.323], [5.539, 4.333, 25.204], [0.291, 4.336, 25.202], [8.208, 6.082, 26.302], [5.955, 0.861, 23.04], [6.984, 2.534, 22.554], [4.654, 5.895, 21.636], [2.008, 3.921, 18.748], [7.044, 4.8, 18.766], [4.104, 4.332, 26.728], [5.539, 0.832, 25.205], [9.352, 0.835, 26.73], [8.813, 2.916, 17.683], [1.7, 9.584, 24.72], [3.65, 6.845, 15.949], [9.355, 4.334, 26.728], [4.445, 9.391, 16.061], [7.943, 7.871, 23.006], [9.671, 2.587, 24.912], [5.313, 9.351, 21.01], [2.65, 1.977, 18.827], [8.206, 9.582, 26.304], [9.676, 9.587, 24.914], [4.422, 2.582, 24.915], [6.651, 9.494, 22.591], [3.618, 2.688, 22.471], [6.949, 6.085, 24.719], [9.674, 6.085, 24.909], [5.504, 7.819, 23.063], [1.681, 2.585, 22.517], [0.313, 8.035, 23.041], [6.764, 6.222, 22.534], [8.204, 2.584, 26.305], [4.424, 9.581, 24.912], [6.95, 9.579, 24.721], [6.914, 4.336, 26.675], [1.664, 7.833, 26.672], [1.598, 9.472, 22.583], [1.7, 6.081, 24.716], [9.899, 4.644, 17.116], [6.374, 8.567, 17.61], [4.424, 6.082, 24.912], [0.288, 0.838, 25.205], [0.893, 0.802, 23.148], [6.788, 0.265, 15.931], [3.977, 7.489, 19.35], [9.351, 7.913, 21.592], [0.311, 7.33, 18.774], [9.356, 7.832, 26.724], [5.969, 2.768, 20.741], [0.291, 7.833, 25.2], [5.542, 7.831, 25.205], [2.955, 6.081, 26.3], [2.954, 2.584, 26.303], [4.104, 7.831, 26.728], [4.305, 3.967, 21.15], [2.956, 9.581, 26.302], [6.948, 2.582, 24.722], [6.911, 0.833, 26.675], [5.367, 0.447, 17.226], [8.507, 9.357, 14.516], [2.845, 1.602, 14.834], [9.291, 10.302, 16.808], [10.228, 1.533, 17.011], [10.11, 4.668, 21.171], [8.648, 5.907, 21.756], [8.41, 3.377, 21.153], [10.454, 4.11, 19.32], [1.582, 8.906, 18.806], [5.375, 4.291, 17.613], [9.448, 0.744, 21.107], [2.447, 0.191, 20.954], [3.54, 4.276, 16.687], [4.079, 4.356, 19.149], [0.402, 4.127, 22.923], [2.626, 3.309, 14.498], [7.576, 2.93, 19.319], [8.66, 1.268, 22.642], [4.485, 7.72, 20.966], [8.134, 3.334, 14.089], [6.333, 4.374, 14.892], [4.156, 1.553, 16.033], [2.182, 3.952, 20.812], [1.262, 4.169, 12.234], [2.978, 8.188, 21.878], [3.919, 10.295, 18.496], [0.533, 0.694, 18.647], [6.006, 2.346, 17.928], [8.96, 8.001, 19.521], [2.974, 5.25, 15.194], [8.883, 1.615, 15.131], [5.959, 5.767, 13.482], [2.254, 0.174, 19.18], [3.908, 5.498, 13.656], [6.102, 7.437, 14.76], [0.258, 1.978, 21.028], [1.214, 5.751, 17.883], [0.904, 3.18, 17.045], [5.238, 7.803, 16.266], [1.388, 0.923, 15.549], [1.311, 5.601, 15.1], [9.98, 5.626, 11.16]]}, "structure_after_r2SCAN": {"cell_angstrom": [10.5, 10.5, 32.0], "elements": "O O O Si O Si Si Si O O O O O O Si O Si Si O O O O O O Si O Si O O Si Si Si O Si O O O Si Si O O O O O O O O Si O O O Si O Si O O O O O O Si O Si O Si O Si O Si O Si O O O O O O O Hf O O O O O O Hf Hf Hf O Hf O Hf O O Hf O O O O O O O O O O Hf O O Hf O O O O Hf O Hf Hf O O O O Hf O Hf O O Hf O O O Hf Hf O O Hf Hf Hf Hf O Hf Hf O O Hf O W O Sn Sn O O O O Sn W O O O O O Sn O W Sn O O O O O O O O O W O Sn W O O O O O W O O O", "tags": "101000111111111001111000110001010101111100111011101011100000001001110000112112112122122211111222121211211222112211112222212112211111212222212221111111111111111111111111111111111111111111", "positions_angstrom": [[5.644, 6.956, 11.902], [4.009, 0.845, 5.866], [1.343, 1.447, 12.0], [4.506, 9.771, 5.981], [3.148, 3.468, 6.334], [2.521, 4.906, 6.93], [3.444, 4.867, 9.849], [9.1, 2.983, 9.361], [6.868, 2.361, 12.815], [7.668, 4.896, 12.631], [7.322, 6.961, 20.128], [10.202, 9.173, 12.578], [2.241, 5.714, 10.516], [8.626, 7.151, 12.794], [8.523, 0.036, 15.561], [4.399, 2.02, 8.226], [7.486, 9.611, 6.173], [4.168, 2.018, 9.824], [3.606, 0.775, 12.95], [3.32, 0.71, 10.311], [7.492, 9.345, 12.177], [7.993, 0.663, 6.031], [10.472, 0.589, 6.416], [8.596, 8.468, 5.758], [7.553, 9.858, 10.656], [7.56, 6.278, 10.37], [9.773, 7.464, 6.314], [3.448, 8.718, 5.27], [9.188, 4.302, 8.444], [2.56, 0.44, 11.697], [3.411, 1.947, 6.929], [8.489, 5.97, 11.672], [0.634, 7.739, 5.425], [0.388, 2.752, 11.744], [2.069, 1.305, 7.587], [2.183, 9.388, 11.871], [1.225, 6.931, 12.513], [8.704, 8.746, 13.052], [1.041, 5.576, 11.604], [7.84, 3.309, 10.334], [2.666, 6.396, 6.222], [0.243, 10.16, 8.811], [8.677, 8.99, 9.878], [3.26, 3.303, 10.216], [9.572, 2.666, 12.592], [9.349, 5.873, 6.241], [6.085, 9.73, 9.956], [0.917, 8.388, 11.85], [0.549, 8.052, 10.311], [8.902, 1.745, 8.31], [5.549, 2.074, 10.615], [9.834, 4.478, 6.955], [4.977, 5.238, 10.205], [7.041, 2.196, 11.219], [10.486, 2.766, 10.169], [1.863, 9.152, 7.11], [10.144, 7.732, 7.891], [6.03, 9.548, 5.4], [9.42, 3.087, 6.15], [0.948, 4.583, 7.104], [9.185, 1.55, 6.709], [3.348, 5.159, 8.287], [5.94, 6.542, 10.335], [7.209, 9.273, 7.735], [2.166, 7.961, 5.996], [7.92, 0.902, 10.773], [10.11, 8.719, 9.187], [9.426, 4.369, 15.009], [1.078, 0.036, 7.472], [4.611, 9.432, 7.579], [5.838, 8.989, 8.533], [5.655, 7.423, 8.922], [9.057, 1.054, 19.303], [0.871, 9.678, 20.702], [2.435, 4.297, 26.268], [8.989, 9.554, 20.897], [9.976, 6.331, 17.252], [4.874, 0.788, 26.318], [8.147, 6.828, 18.285], [6.824, 4.27, 22.593], [2.47, 2.551, 24.311], [1.227, 6.474, 20.259], [2.434, 0.797, 26.264], [7.687, 7.792, 26.269], [6.147, 6.232, 17.165], [6.312, 4.292, 24.795], [1.063, 4.294, 24.793], [8.98, 6.04, 25.893], [6.676, 0.801, 22.628], [7.689, 2.483, 22.157], [5.352, 5.876, 21.174], [2.74, 3.673, 18.255], [7.797, 4.758, 18.213], [4.877, 4.29, 26.319], [6.311, 0.79, 24.796], [10.124, 0.793, 26.32], [9.487, 2.836, 17.333], [2.472, 9.542, 24.31], [3.9, 7.007, 15.973], [10.127, 4.292, 26.318], [4.82, 9.424, 16.14], [8.744, 7.816, 22.604], [10.443, 2.545, 24.503], [6.206, 9.286, 20.582], [3.584, 1.652, 17.944], [8.978, 9.54, 25.894], [10.448, 9.545, 24.505], [5.195, 2.54, 24.505], [7.487, 9.455, 22.186], [4.372, 2.74, 22.123], [7.722, 6.043, 24.309], [10.446, 6.043, 24.499], [6.299, 7.781, 22.619], [2.438, 2.506, 22.094], [1.126, 8.0, 22.635], [7.556, 6.164, 22.132], [8.977, 2.542, 25.895], [5.196, 9.539, 24.502], [7.723, 9.537, 24.312], [7.686, 4.294, 26.265], [2.436, 7.791, 26.262], [2.365, 9.453, 22.201], [2.472, 6.039, 24.306], [10.546, 4.548, 16.544], [7.219, 8.354, 17.239], [5.197, 6.04, 24.502], [1.06, 0.796, 24.795], [1.579, 0.757, 22.737], [7.059, 0.282, 16.185], [4.808, 7.523, 18.888], [10.17, 7.825, 21.202], [1.108, 7.088, 18.419], [10.128, 7.79, 26.315], [6.646, 2.72, 20.349], [1.063, 7.791, 24.79], [6.315, 7.79, 24.795], [3.727, 6.039, 25.891], [3.726, 2.542, 25.894], [4.876, 7.789, 26.319], [5.001, 3.941, 20.712], [3.728, 9.539, 25.893], [7.72, 2.541, 24.312], [7.683, 0.791, 26.265], [5.409, 0.789, 17.087], [8.485, 9.25, 14.554], [3.069, 1.621, 14.497], [9.723, 10.227, 16.645], [10.784, 1.37, 16.742], [10.829, 4.533, 20.74], [9.452, 5.845, 21.386], [9.063, 3.385, 20.709], [11.222, 4.225, 18.831], [2.278, 8.815, 18.461], [6.019, 4.27, 17.039], [10.176, 0.674, 20.659], [3.124, 0.399, 20.628], [4.0, 4.154, 16.375], [4.773, 4.186, 18.693], [1.189, 4.068, 22.481], [2.7, 3.272, 14.229], [8.19, 2.904, 18.908], [9.322, 1.169, 22.181], [5.3, 7.706, 20.529], [8.284, 3.146, 13.996], [6.572, 4.352, 14.998], [4.514, 1.653, 15.519], [2.926, 3.649, 20.289], [1.227, 4.087, 12.187], [3.778, 8.281, 21.368], [4.699, 10.075, 18.572], [1.253, 0.741, 18.404], [6.588, 2.418, 17.614], [9.794, 7.772, 19.141], [3.121, 5.454, 15.432], [9.046, 1.464, 14.94], [6.061, 5.781, 13.505], [2.928, 0.014, 18.882], [4.094, 5.465, 13.878], [6.27, 7.458, 14.664], [0.869, 2.03, 20.656], [2.224, 5.587, 17.381], [1.488, 3.012, 16.643], [5.693, 7.876, 16.306], [1.7, 0.751, 15.256], [1.376, 5.478, 15.091], [9.957, 5.568, 11.147]]}, "run_times": ["melt and quench of 2 cells with the learned potential PET-MAD, 64 runs (186 atoms): 2,515 to 9,291 s each on 4 vCPUs (AMD EPYC, Intel Xeon).", "r²SCAN relaxation, 127 runs (186 atoms): 167 to 864 s each on 16 vCPUs (AMD EPYC, Intel Xeon).", "HSE06 single point, 4 runs (186 atoms): 613 to 890 s each on 16 vCPUs (AMD EPYC)."]}